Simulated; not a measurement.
{"formula": "Ag2Ga3Al4", "space_group": "C2/m", "property": "plasma frequency and Fermi velocity", "method": {"name": "r²SCAN", "program": "The DFT code and BoltzTraP2 26.3.1", "known_error": "In our tests on 28 metals, its plasma frequencies missed the measured ones by 13% in the median and were mostly too high, most of all in the magnets Fe and FeSn, at 1.7 and 2.6 times the measured."}, "notes": ["BoltzTraP2 interpolated the bands from 7922 irreducible k-points. The sums over the Fermi surface are at 300 K, without spin–orbit coupling. The plasma frequency is Drude's, unscreened. All electrons are taken to have one mean free path λ, which isn't calculated. Correlations that make electrons heavier are left out."], "values": {"plasma_frequency_eV": 8.1, "rms_fermi_velocity_1e5_m_per_s": 11.3, "resistivity_times_mean_free_path_1e-16_ohm_m2": 9.09, "lowest_plasma_frequency_eV": 7.41, "highest_plasma_frequency_eV": 8.54, "resistivity_times_mean_free_path_along_best_axis_1e-16_ohm_m2": 8.45, "resistivity_times_mean_free_path_along_worst_axis_1e-16_ohm_m2": 10.4}, "structure": {"cell": {"a": 12.437, "b": 2.899, "c": 8.483, "beta": 101.8}, "sites": [["Ag", "4i", 0.3294, 0, 0.7751], ["Ga", "2a", 0, 0, 0], ["Ga", "4i", 0.3398, 0, 0.4434], ["Al", "4i", -0.0001, 0, 0.6727], ["Al", "4i", 0.3325, 0, 0.1088]], "relaxed_in": "r²SCAN", "starting_structure": "a calculated one from the Alexandria database"}, "ground_state": {"method": "r²SCAN", "program": "dft", "energy_above_hull_meV_per_atom": 83, "magnetic_order": "none"}, "notes_on_the_results": {"notes": ["The plasma frequency is 8.54 eV along b, 8.30 at 3° from the normal to the ab plane and 7.41 at 3° from a, with a root mean square of 8.10. On their own k-mesh, these sums have 0.33 states per eV and atom at the Fermi level.", "The resistivity times λ is 8.45 × 10⁻¹⁶ Ω m² along b, 8.68 at 6° from the normal to the ab plane and 10.4 at 6° from a, with a harmonic mean of 9.09."]}, "run_times": {"this_property": ["r²SCAN single point with band energies, 14 runs (9 atoms, 400 k-points): from 10 s (bands at 414 k-points) to 27 s (bands at 1,499 k-points) on 16 vCPUs (AMD EPYC), summing to 3.8 min.", "BoltzTraP2, band interpolation and Boltzmann transport, 4 runs (9 atoms, 6 bands): from 15 s (414 irreducible k-points) to 63 s (2,998 irreducible k-points) on 4 vCPUs (AMD EPYC), summing to 1.8 min.", "BoltzTraP2, band interpolation and Boltzmann transport (9 atoms, 6 bands, 7,922 irreducible k-points): 2.3 min on 32 vCPUs (AMD EPYC).", "Together these used 2.3 vCPU-hours."]}}